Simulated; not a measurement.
{"formula": "In2TeSe4", "space_group": "I4/m", "property": "band gap's change with temperature", "method": {"name": "the non-adiabatic theory of Allen, Heine and Cardona, with r²SCAN's electrons and harmonic phonons from displaced atoms in a supercell, and a learned potential's thermal expansion", "program": "VASP 6.6.1, with our DFT code for the Born charges, the electronic permittivity and the expansion's effect on the gap; UPET 0.3.1 for the learned potentials; phonopy 4.13.0 to test the phonons; and our own scripts for the force constants, the longest polar waves, Fröhlich's estimate and the expansion", "known_error": "In our tests on tetrahedral group IV, III–V and II–VI semiconductors, 12 slopes near 300 K were typically 12% off measurement, mostly too gentle, and 15 zero-point shifts 40% off (most against the values in Miglio et al., arXiv:2011.12765), mostly too large in size, but other crystals may err far more: in LiH the method missed nearly all of the gap's measured fall from 0 to 300 K."}, "notes": ["Each shift, and each change of the cell, is from the static crystal, whose atoms are at rest. A band edge's shift is positive upward in energy. The edges' wave vectors are the ground state's, and a real or warm crystal may order its valleys otherwise. Excitons, spin–orbit coupling and the phonons' anharmonicity are left out.", "The thermal expansion is by the quasi-harmonic approximation to first order, in the learned potential PET-OMAD, on a structure that the potential relaxed and DFT didn't. Its strains are put on the cell that is given, and DFT gives their effect on the gap.", "Such potentials' expansions are typically 10 to 20% off measurement, and sometimes far more, and they often err on which axis expands more.", "The phonons were calculated in one supercell, of 56 atoms and with one wave vector for its electrons, and interpolated to a mesh of 14×14×14, with a correction for longer polar waves.", "A broadening of the levels by 20 meV leaves the polar phonons' part of the slope unsure by about 20%, and usually too steep.", "With Te, spin–orbit coupling can change an edge and its shift.", "The vibrations are calculated without rVV10, in the cell that was relaxed with it.", "Fröhlich's binding, αħω, is what the field of the polar phonons alone would give a carrier at its band edge, and is only for comparison. Its mass is the square of the mean of √m over directions and over the edge's bands, a polar phonon's energy from the edge.", "A band edge's k is in the reciprocal vectors of the cell that is given.", "The gap at 300 K is the ground state's gap without spin–orbit coupling plus the shift, so it has that gap's error.", "The remaining notes are on the crystal's structure and ground state.", "The gap in r²SCAN+rVV10 is typically 20 to 30% too narrow, by our tests."], "caution": "Some of these results are doubtful; see the notes after them.", "structure": {"cell": {"a": 7.566, "c": 6.965}, "sites": [["In", "4d", 0, 0.5, 0.25], ["Te", "2a", 0, 0, 0], ["Se", "8h", 0.1891, 0.3236, 0]], "relaxed_in": "r²SCAN+rVV10", "starting_structure": "a calculated one from the Alexandria database"}, "values": {"slope_at_300_K_meV_per_K": -0.97, "zero_point_shift_meV": -122, "shift_at_300_K_meV": -350, "change_from_0_to_300_K_meV": -228, "band_gap_at_300_K_in_r²SCAN+rVV10_eV": 1.27, "by_vibrations_at_a_fixed_lattice": {"slope_at_300_K_meV_per_K": -0.97, "zero_point_shift_meV": -122, "shift_at_300_K_meV": -350}, "by_thermal_expansion": {"slope_at_300_K_meV_per_K": 0.0, "zero_point_shift_meV": 0, "shift_at_300_K_meV": 0}, "valence_edge_at_a_fixed_lattice": {"at": "a point near k = (0.02, 0, 0.53)", "slope_at_300_K_meV_per_K": 0.55, "zero_point_shift_meV": 77, "shift_at_300_K_meV": 205}, "conduction_edge_at_a_fixed_lattice": {"at": "a point near k = (0.26, 0.14, 0)", "slope_at_300_K_meV_per_K": -0.42, "zero_point_shift_meV": -45, "shift_at_300_K_meV": -145}, "frohlich_coupling": {"hole": 2.4, "electron": 0.64}, "frohlich_binding_meV": {"hole": 53, "electron": 14}, "frohlich_mass_m_e": {"hole": 3.0, "electron": 0.23}, "mean_electronic_permittivity": 9.1, "mean_static_permittivity": 18.2, "mean_polar_phonon_meV": 22, "mean_phonon_meV": 16, "rms_displacement_along_one_axis_pm": {"Se": {"0 K": 4.6, "300 K": 11.9}, "In": {"0 K": 4.4, "300 K": 12.8}, "Te": {"0 K": 4.2, "300 K": 11.9}}, "volume_change_in_a_learned_potential_percent": {"0 K": 0.16, "300 K": 0.26}, "axes_change_at_300_K_in_a_learned_potential_percent": {"a": 0.0, "c": 0.26}}, "ground_state": {"method": "r²SCAN+rVV10", "program": "our DFT code", "energy_above_hull_meV_per_atom": 0, "band_gap_eV": 1.62, "band_gap_with_spin_orbit_eV": 1.63, "magnetic_order": "none"}, "notes_on_the_results": {"notes": ["A second learned potential, PET-MAD, gives its own expansion, likewise of a structure that it relaxed, which moves the gap by 0 meV at 0 K and +1 meV at 300 K, with a slope of +0.003 meV/K.", "Halving that mesh moves the shifts at 0 and 300 K by 18 and 14 meV, and the slope by 0.02 meV/K.", "Another valley lies close to the valence edge, and may shift differently.", "The conduction edge's shift was taken 0.10 Å⁻¹ from it, at the nearest point that the sums' meshes hold, which makes it less sure.", "In VASP's runs for the vibrations, the gap between the wave vectors of the ground state's edges is 1.65 eV before any shift."]}, "run_times": {"this_property": ["Our DFT code, r²SCAN single point (7 atoms, 72 k-points): 7 s on 4 vCPUs (AMD EPYC).", "Our DFT code, r²SCAN DFPT permittivity and Born charges with their ground state (7 atoms, 72 k-points, 6×6×6 k-mesh for the density and further k-points of its own for the field's response): 28 s on 16 vCPUs (AMD EPYC).", "The learned potential PET-OMAD, relaxation, and quasi-harmonic phonons in supercells (7-atom unit cell): 2.2 min on 4 vCPUs (AMD EPYC).", "Our DFT code, r²SCAN+rVV10 single point, 7 runs (7 atoms, 192 k-points): 11 to 13 s each on 4 vCPUs (AMD EPYC), summing to 82 s.", "Our DFT code, r²SCAN+rVV10 single point with band energies, 10 runs (7 atoms, 45 k-points): from 6 s (bands at 1 k-point) to 12 s (bands at 31 k-points) on 4 vCPUs (AMD EPYC), summing to 97 s.", "The learned potential PET-MAD, relaxation, and quasi-harmonic phonons in supercells (7-atom unit cell): 2.3 min on 4 vCPUs (AMD EPYC).", "Our DFT code, r²SCAN+rVV10 single point with band energies (7 atoms, 45 k-points, bands at 1 k-point): 3 s on 4 vCPUs (AMD EPYC 9R45)."]}}